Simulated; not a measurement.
{"formula": "Cs2Ti2S9", "space_group": "R3", "property": "electric field gradients and quadrupole couplings", "method": {"name": "r²SCAN+rVV10", "program": "dft", "known_error": "In our tests on 74 crystals, 83 quadrupole couplings of various elements lay typically 10% from the measured ones, and within 25% four times in five, though small ones can be far off."}, "notes": ["The gradients are for atoms at rest. Vzz is the tensor's principal value of largest size. A coupling is the size of eQVzz/h, for the isotope's tabulated quadrupole moment Q (Stone, IAEA, INDC(NDS)-0833, 2021). A site's number counts its element's sites in the structure's order.", "The remaining notes are on the crystal's structure and ground state.", "The gap in r²SCAN+rVV10 is typically 20 to 30% too narrow, by our tests."], "caution": "Some of these results are doubtful; see the notes after them.", "values": {"sites": {"Cs1": {"Vzz_1e21_V_per_m2": -4.18, "asymmetry": 0.0, "isotope": "133Cs", "quadrupole_coupling_size_MHz": 0.346, "highest_NQR_line_MHz": 0.074}, "Cs2": {"Vzz_1e21_V_per_m2": 1.55, "asymmetry": 0.0, "isotope": "133Cs", "quadrupole_coupling_size_MHz": 0.128, "highest_NQR_line_MHz": 0.028}, "Cs3": {"Vzz_1e21_V_per_m2": 4.51, "asymmetry": 0.0, "isotope": "133Cs", "quadrupole_coupling_size_MHz": 0.374, "highest_NQR_line_MHz": 0.08}, "Cs4": {"Vzz_1e21_V_per_m2": -7.55, "asymmetry": 0.74, "isotope": "133Cs", "quadrupole_coupling_size_MHz": 0.626, "highest_NQR_line_MHz": 0.126}, "Ti1": {"Vzz_1e21_V_per_m2": 4.04, "asymmetry": 0.53, "Vzz_axis": "towards a neighbouring S", "isotope": "49Ti", "quadrupole_coupling_size_MHz": 24.1, "highest_NQR_line_MHz": 5.02}, "Ti2": {"Vzz_1e21_V_per_m2": 4.56, "asymmetry": 0.4, "Vzz_axis": "towards a neighbouring S", "isotope": "49Ti", "quadrupole_coupling_size_MHz": 27.3, "highest_NQR_line_MHz": 5.74}, "S1": {"Vzz_1e21_V_per_m2": 23.2, "asymmetry": 0.48, "isotope": "33S", "quadrupole_coupling_size_MHz": 38.9, "highest_NQR_line_MHz": 20.2}, "S2": {"Vzz_1e21_V_per_m2": 20.2, "asymmetry": 0.22, "isotope": "33S", "quadrupole_coupling_size_MHz": 34.0, "highest_NQR_line_MHz": 17.1}, "S3": {"Vzz_1e21_V_per_m2": 24.1, "asymmetry": 0.46, "isotope": "33S", "quadrupole_coupling_size_MHz": 40.5, "highest_NQR_line_MHz": 20.9}, "S4": {"Vzz_1e21_V_per_m2": 20.7, "asymmetry": 0.13, "isotope": "33S", "quadrupole_coupling_size_MHz": 34.7, "highest_NQR_line_MHz": 17.4}, "S5": {"Vzz_1e21_V_per_m2": 21.3, "asymmetry": 0.1, "isotope": "33S", "quadrupole_coupling_size_MHz": 35.7, "highest_NQR_line_MHz": 17.9}, "S6": {"Vzz_1e21_V_per_m2": 20.6, "asymmetry": 0.28, "isotope": "33S", "quadrupole_coupling_size_MHz": 34.6, "highest_NQR_line_MHz": 17.5}, "S7": {"Vzz_1e21_V_per_m2": -1.43, "asymmetry": 0.94, "isotope": "33S", "quadrupole_coupling_size_MHz": 2.39, "highest_NQR_line_MHz": 1.36}, "S8": {"Vzz_1e21_V_per_m2": 22.3, "asymmetry": 0.46, "isotope": "33S", "quadrupole_coupling_size_MHz": 37.4, "highest_NQR_line_MHz": 19.3}, "S9": {"Vzz_1e21_V_per_m2": 24.3, "asymmetry": 0.5, "isotope": "33S", "quadrupole_coupling_size_MHz": 40.9, "highest_NQR_line_MHz": 21.3}}}, "structure": {"cell": {"a": 13.528, "c": 19.827}, "sites": [["Cs", "3a", 0, 0, 0], ["Cs", "3a", 0, 0, 0.2342], ["Cs", "3a", 0, 0, 0.5725], ["Cs", "9b", 0.0158, 0.642, 0.4328], ["Ti", "9b", 0.0199, 0.3786, 0.8827], ["Ti", "9b", 0.0201, 0.3418, 0.0455], ["S", "9b", 0.0091, 0.1781, 0.7118], ["S", "9b", 0.0161, 0.4815, 0.6172], ["S", "9b", 0.0244, 0.2013, 0.8792], ["S", "9b", 0.0397, 0.4674, 0.302], ["S", "9b", 0.0573, 0.2453, 0.4693], ["S", "9b", 0.0738, 0.5226, 0.9672], ["S", "9b", 0.1373, 0.4684, 0.7871], ["S", "9b", 0.1603, 0.7755, 0.2352], ["S", "9b", 0.1815, 0.0625, 0.4072]], "relaxed_in": "r²SCAN+rVV10", "starting_structure": "a measured one from the Crystallography Open Database"}, "ground_state": {"method": "r²SCAN+rVV10", "program": "dft", "energy_above_hull_meV_per_atom": 4, "magnetic_order": "none"}, "notes_on_the_results": {"notes": ["Where the asymmetry is near 1, Vzz's sign and axis say little."]}, "run_times": {"this_property": ["r²SCAN+rVV10 single point with electric field gradients (39 atoms, 50 k-points): 39 s on 16 vCPUs (AMD EPYC)."]}}